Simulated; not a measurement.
{"formula": "CuMnSe2", "space_group": "P-4m2", "property": "relaxed structure and formation energy", "method": {"name": "r²SCAN", "program": "dft", "known_error": "On magnetic metals in our tests, it missed measured formation enthalpies by 0.08 eV per atom and volumes by 2% on average. Its competing phases and elements may have used any of our builds. Put on one zero, their energies agreed within 0.13 meV per atom in nine of ten, but about one magnetic run in fifty ended in another state."}, "notes": ["A learned potential took the relaxation's first steps, and DFT finished it. No distortion of lower symmetry was looked for, except any that an order of spins or orbitals brings, so the crystal may be unstable against one.", "The hull is built from a list of measured and predicted phases of these elements, in the same method. Most of those were relaxed by a learned potential and then loosely by DFT, which in a few left the potential's cell as it was.", "In our tests the cohesive energies of 22 transition metals missed by 0.4 eV per atom on average, and a compound carries its elements' errors in proportion.", "The states at the Fermi level are averaged over about 0.1 eV.", "The formation energy is relative to fcc Cu, antiferromagnetic δ-Mn (lower in r²SCAN than its usual form) and trigonal Se.", "Without a U, r²SCAN can turn an insulating sulfide or selenide with moments into a metal, as r²SCAN did GaV₄S₈ in our tests, though most such metals had no gap in HSE06 either.", "r²SCAN can give a metal moments that are too large, or that the real one lacks, and can choose the wrong order."], "caution": "Some of these results are doubtful; see the notes after them.", "structure": {"cell": {"a": 3.99, "c": 5.579}, "sites": [["Cu", "1a", 0, 0, 0], ["Mn", "1c", 0.5, 0.5, 0.5], ["Se", "2g", 0, 0.5, 0.2368]], "relaxed_in": "r²SCAN", "before_relaxation": {"source": "a calculated one from the Alexandria database", "space_group": "P-4m2", "cell": {"a": 3.984, "c": 5.626}, "sites": [["Cu", "1a", 0, 0, 0], ["Mn", "1c", 0.5, 0.5, 0.5], ["Se", "2g", 0, 0.5, 0.2422]]}}, "values": {"formation_energy_eV_per_atom": -0.549, "energy_above_hull_meV_per_atom": 30, "cohesive_energy_eV_per_atom": 3.59, "band_gap_eV": 0.0, "states_at_fermi_level_per_eV_per_atom": 0.43, "unenhanced_sommerfeld_coefficient_mJ_per_K2_per_mol_of_atoms": 1.01, "density_g_per_cm3": 5.17, "volume_Å3_per_atom": 22.2, "magnetic_order": "ferromagnetic", "kind_of_order_is_decided_in_this_method": true, "net_moment_μB_per_formula_unit": 4.0, "dimensions_of_bonding": 3, "is_polar": false, "nearest_neighbours_Å": {"Cu–Se": 2.39, "Mn–Se": 2.48}, "neighbours": {"Cu": "4 Se at 2.39 Å [CuSe₄ tetrahedron]", "Mn": "4 Se at 2.48 Å [MnSe₄ tetrahedron]", "Se": "2 Cu at 2.39 Å and 2 Mn at 2.48 Å"}, "shortest_distances_of_other_pairs_Å": {"Cu–Mn": 3.97, "Cu–Cu": 3.99, "Mn–Mn": 3.99}, "lowest_mixture_of_other_formulas": [{"formula": "CuMn2Se4", "space_group": "Fd-3m", "share_of_atoms": 0.438, "formation_energy_eV_per_atom": -0.651, "structure_is_by_analogy": true}, {"formula": "Cu3Se2", "space_group": "P-42_1m", "share_of_atoms": 0.312, "formation_energy_eV_per_atom": -0.191, "structure_is_from": "the Materials Project"}, {"formula": "MnSe", "space_group": "F-43m", "share_of_atoms": 0.25, "formation_energy_eV_per_atom": -0.94, "structure_is_from": "the Materials Project"}], "energy_above_that_mixture_meV_per_atom": 30}, "notes_on_the_results": {"notes": ["Through its 4 Se, Cu shares corners with 4 Cu (Cu–Se–Cu 113°) and 8 Mn. Through its 4 Se, Mn shares corners with 8 Cu and 4 Mn (Mn–Se–Mn 107°).", "The MnSe in the mixture lies 40 meV per atom below its usual form, which is in space group Fm-3m (COD 1541251).", "Another structure of this formula, one built by analogy with a form of CuFeSe₂, in space group P-42m, lies 27 meV per atom above the crystal.", "The Mn ions lie on a symmetry axis and, by a rough count from the net moment, may have their d level partly filled, and no run started from a Jahn–Teller distortion that alternates from ion to ion. So r²SCAN could have missed a gap that needs such a distortion, or an order of the orbitals or charges."]}, "run_times": {"relaxation_and_ground_state": ["The learned potential PET-OMat, first guess at the structure, which DFT may not use (4 atoms): 6 s on 4 vCPUs (AMD EPYC).", "r²SCAN single point, 9 runs (spin-polarised): from 8 s (4 atoms, 96 k-points) to 28 s (8 atoms, 256 k-points, light settings) on 4 vCPUs (AMD EPYC), summing to 2.4 min.", "r²SCAN single point, 2 runs (spin-polarised): 18 s (16 atoms, 128 k-points, light settings) and 23 s (8 atoms, 540 k-points) on 16 vCPUs (AMD EPYC).", "r²SCAN relaxation (4 atoms, 490 k-points, spin-polarised, 5 steps): 22 s on 4 vCPUs (AMD EPYC).", "r²SCAN relaxation, 2 runs (spin-polarised): 21 s (4 atoms, 2,304 k-points, 3 steps) and 24 s (8 atoms, 240 k-points, 6 steps) on 16 vCPUs (AMD EPYC).", "r²SCAN single point with band energies (4 atoms, 2,304 k-points, bands at 233 k-points, spin-polarised): 16 s on 16 vCPUs (AMD EPYC).", "r²SCAN single point with band energies (4 atoms, 2,304 k-points, bands at 20 k-points, spin-polarised): 39 s on 4 vCPUs (AMD EPYC).", "Together these used 41 vCPU-minutes."]}}